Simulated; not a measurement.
{"fragment": "Mo(C6H6)2", "formula": "MoC12H12", "covered_by": "O*, 18 in the cell, or 10.8 a nm²", "abbreviations": {"C6H6": "benzene, C6H6"}, "face": "Mo(321)", "about": "Part of a network of reactions for the thermal atomic layer deposition of Mo on itself. The slab was cut from the crystal at rev-vdW-DF2's lattice (a = 3.149 Å), and is 8.2 Å thick, with its lowest 45% of atoms held. It has narrow (110) terraces, between close-packed steps. In rev-vdW-DF2's tests of this slab with Cl, CO and an adatom, a finer k-mesh than the energies' moved an energy of adsorption by up to 0.02 eV (0.9%), a wider cell (where the site was the same) by 0.010 eV (0.5%), and more held layers by 0.007 eV (0.4%), where the percentages are of those energies' mean size.", "method": "Plane-wave PAW DFT in our DFT code. rev-vdW-DF2 made the structures and vibrations, from starts that learned potentials proposed, and r²SCAN+rVV10, optB88-vdW and RPBE are single points on those structures. optB88-vdW is close kin to rev-vdW-DF2, so their agreement shows little. RPBE has no dispersion, so it binds large fragments too weakly, to the slab and to each other. A star marks what is adsorbed. Energies are electronic, with no zero-point energy unless they say so. PET-MAD ran with D3 dispersion. The slab is Mo99, with its lowest 45 atoms held, in a cell of 1.67 nm² by 27.5 Å, with a dipole correction. Its k-mesh is 2×2 shifted for structures and 2×2 shifted for energies, which are extrapolated from a Gaussian smearing of 0.2 eV. Each energy had a search for lower electronic states. rev-vdW-DF2's also tested for a magnet, and the other methods have spin only where it found one. In a bond or a structure the slab's atoms are marked (s) and the layer's (l), and z is from the slab's highest atom under the layer alone. Atoms count as bonded within 1.22 times the sum of their covalent radii plus 0.1 Å, and hollows of different stacking aren't told apart. Wavenumbers are with the slab held still, so by the reduced mass the stretch of a bond to one of its atoms is too low, by up to about half where that atom is much the lighter. The layer is held still too, so the stretch of a heavy atom's bond to one of its light atoms can be several times too low. The layer's copies are spectators, and whatever the equation names is added to them. Every structure has that same count, which stay whole on the slab but are arranged anew, and its energy is taken against the layer alone, as its own search arranged it, which needn't be the lowest way. What is added can squeeze the spectators into the rest of a small cell, which can cost more than on a wide face at this coverage. Only a metal atom that is added, bare or in a complex, may bond to spectators, and not if one of its ligands is their like. Any other bond to one counts as another species, and so as another step. Whether such a layer would form, or last at a process's temperature, isn't tested here.", "the_layer_alone_in_rev-vdW-DF2": {"copies_by_their_bonds": {"O to 3 Mo": 18}}, "known_errors": ["Against 9 binding energies of H, O and small molecules on Ru, Rh and Ir, derived from measurements, the mean absolute error was 0.33 eV (29% of the mean size) in rev-vdW-DF2, 0.49 (43%) in r²SCAN+rVV10, 0.33 (29%) in optB88-vdW and 0.29 (25%) in RPBE. In rev-vdW-DF2, all of them were too strong. RPBE's error is mostly that of NH₃ and two alkanes, which it binds too weakly or not at all. In rev-vdW-DF2, 7 differences between them of over 0.2 eV (0.61 on average) were 25% off, and 100% had the right sign. So rev-vdW-DF2 missed our pass mark (0.2 eV and 25%, with differences under 50% off and 85% right in sign). Trends between faces are barely tested. No measured case had a halogen, a precursor or a large ligand, or was on Mo or a compound.", "In all 26 whole reactions that were checked against tabulated enthalpies (of metal halides, carbonyls and RuO₄), all four methods put the way from the gaseous precursor to the film too far uphill, by a mean 1.6 to 1.9 eV a molecule (47% to 57% of the mean size). Their spread doesn't show this error, and how it's shared among the steps is unknown.", "That check is of clean faces. Among spectators only two values were checked, water's binding among O on Ru and CO's barrier to burning among O on Rh (with 0.44 of a layer, against the measured 0.5), and the mean absolute error was 0.18 eV (20% of the mean size) in rev-vdW-DF2, 0.33 (37%) in r²SCAN+rVV10, 0.18 (21%) in optB88-vdW and 0.27 (30%) in RPBE. These are too few for a pass.", "A lower arrangement may exist. A fragment that is no step's reactant has seldom had such a start.", "Of 161 random states and tops on covered faces, a search twice as long from another seed found one lower by over 0.1 eV for 29 (18%), by 1.12 eV at most, and only a higher one for 25. It found one for 1 of the 2 that had none.", "In 14 random cases with no spin in the narrower cells, VASP's r²SCAN+rVV10 gave the saddles' heights over their two ends within 0.008 eV of this program's on average (1.0% of their mean size), and 0.04 eV at worst."], "search": "The learned potential PET-MAD relaxed 56 starts, and then 48 changes to the lowest. The starts brought the free molecule down onto the layer or into a hole in it, or took its poses from the clean face, so a lower form may lie behind a barrier. One more had DFT's state on the clean face, held while the spectators settled. Some were set aside, as it broke up (7 starts); one of the slab's atoms left its site (3 starts); two spectators came within bonding distance (3 starts). Another learned potential relaxed the lowest again. DFT relaxed 5 of the proposed structures. The given state is from one that was taken from the path of a step.", "reaction": "Mo(C6H6)2(g) → Mo(C6H6)2*", "its_energy_eV": {"covered": {"rev-vdW-DF2": -1.48, "r²SCAN+rVV10": -1.65, "optB88-vdW": -1.73, "RPBE": -0.38, "range": "1.35 eV, 103% of their mean size (0.25 eV without RPBE)", "signs": "agree"}, "clean": {"rev-vdW-DF2": -5.3, "r²SCAN+rVV10": -5.86, "optB88-vdW": -5.04, "RPBE": -2.62}}, "rise_from_the_clean_face_eV": {"rev-vdW-DF2": 3.82, "r²SCAN+rVV10": 4.21, "optB88-vdW": 3.31, "RPBE": 2.24, "range": "1.97 eV, 58% of their mean size (0.90 eV without RPBE)", "signs": "agree"}, "in_rev-vdW-DF2": {"bonded": "no bond to the slab", "bonded_on_the_clean_face": "Mo to 6 Mo; C to 2 Mo (×4); C to 1 Mo (×5)", "bonds_to_the_slab_Å": "none, and the nearest contact is 2.75 Å", "own_bonds_Å": {"Mo1–C2": 2.28, "Mo1–C4": 2.28, "C2–C4": 1.42, "Mo1–C6": 2.28, "C4–C6": 1.42, "Mo1–C8": 2.28, "C6–C8": 1.42, "Mo1–C10": 2.28, "C8–C10": 1.42, "Mo1–C12": 2.28, "C2–C12": 1.42, "C10–C12": 1.42, "Mo1–C14": 2.28, "Mo1–C16": 2.28, "C14–C16": 1.42, "Mo1–C18": 2.28, "C16–C18": 1.42, "Mo1–C20": 2.28, "C18–C20": 1.42, "Mo1–C22": 2.27, "C20–C22": 1.42, "Mo1–C24": 2.28, "C14–C24": 1.42, "C22–C24": 1.42}, "bader_charge_e": 0.54, "bader_charges_e": {"Mo1": 1.14, "C2": -0.11, "C4": -0.1, "C6": -0.11, "C8": -0.12, "C10": -0.12, "C12": -0.12, "C14": -0.12, "C16": -0.12, "C18": -0.11, "C20": -0.1, "C22": -0.13, "C24": -0.12}, "work_function_eV": {"the_layer_alone": 5.27, "with_it": 3.67}, "moment_of_the_cell_μB": 0.59, "wavenumbers_cm-1": "30 36 43 47 52 69 76 112 116 282 340 344 353 376 378 412 416 452 454 590 591 611 613 619 633 769 775 830 834 849 852 869 870 896 901 928 933 961 963 988 991 992 993 996 1000 1111 1115 1122 1124 1127 1131 1305 1307 1360 1382 1410 1412 1413 1415 1446 1447 1488 1489 3003 3082 3084 3086 3086 3090 3093 3098 3098 3099 3103 3110", "to_the_nearest_spectators_Å": ["H23–O(l) 2.25", "H5–O(l) 2.33", "H7–O(l) 2.41"], "structure_Å": "Mo1 0.00 0.00 4.27; C2 -1.64 -1.50 3.74; H3 -1.51 -2.46 3.25; C4 -1.84 -0.33 2.96; H5 -1.84 -0.40 1.87; C6 -1.96 0.94 3.59; H7 -2.06 1.83 2.97; C8 -1.89 1.04 5.01; H9 -1.96 2.01 5.49; C10 -1.69 -0.13 5.80; H11 -1.61 -0.06 6.88; C12 -1.57 -1.40 5.16; H13 -1.39 -2.30 5.76; C14 2.00 -0.84 4.98; H15 2.17 -1.68 5.65; C16 1.86 0.47 5.50; H17 1.93 0.64 6.58; C18 1.62 1.57 4.63; H19 1.49 2.57 5.03; C20 1.51 1.35 3.23; H21 1.28 2.18 2.55; C22 1.64 0.04 2.71; H23 1.48 -0.12 1.63; C24 1.90 -1.06 3.57; H25 1.99 -2.07 3.16; O(l) 0.64 1.13 -0.04; O(l) -0.97 -1.87 0.29; O(l) -1.56 2.61 0.74"}, "notes": ["Mo(C6H6)2* is bound differently on the clean face (Mo to 6 Mo; C to 2 Mo (×4); C to 1 Mo (×5)), so the two faces' values are of unlike states."], "doubts": ["Some of these results are doubtful; see the notes after them."], "notes_on_the_results": {"doubts": ["Mo(C6H6)2* has no bond to the surface, but a Bader charge of +0.54 e in rev-vdW-DF2. The energy of such a transfer of charge depends on the cell's area, and these functionals tend to overstate it.", "In rev-vdW-DF2 1 of 5 starts of Mo(C6H6)2* didn't stay as they were. The lowest of those became Mo(C6H6)* + C6H6*, 3.39 eV above the given state, which may be short-lived.", "On PET-MAD 7 of 56 starts of Mo(C6H6)2* broke up, so it may split where it reaches the slab, as most of those starts put it in a ready hole in the layer. Its state is only the lowest that stayed whole.", "Mo(C6H6)2* on the clean face has a ring that lies on the slab, and holds its Mo by only one carbon, so it's well on the way to splitting."]}, "run_times": ["a search for a fragment's layers with the learned potential PET-MAD (139 atoms): 3,742 s on 16 vCPUs (AMD EPYC).", "anneals by molecular dynamics, and relaxations with a learned potential, and not DFT (117 atoms): 138 s on one shared H100.", "relaxations with a learned potential, and not DFT, 2 runs (117 to 142 atoms): 1 to 2 s each on one shared H100.", "rev-vdW-DF2 relaxation of a slab in our DFT code, 9 runs (117 to 142 atoms): 170 to 3,196 s each on 16 vCPUs (AMD EPYC, Intel Xeon).", "rev-vdW-DF2 single point on a slab in our DFT code, with a search for lower electronic states, 7 runs (117 to 142 atoms): 96 to 1,150 s each on 16 vCPUs (AMD EPYC, Intel Xeon).", "a search for a fragment's poses with the learned potential PET-MAD (124 atoms): 1,890 s on 16 vCPUs (AMD EPYC).", "a search for a fragment's poses among spectators with the learned potential PET-MAD (142 atoms): 2,407 s on 16 vCPUs (Intel Xeon).", "a search for spectators' places around a held fragment with the learned potential PET-MAD (142 atoms): 254 s on 16 vCPUs (Intel Xeon).", "r²SCAN+rVV10 single point on a slab in our DFT code, with a search for lower electronic states, 4 runs (117 to 142 atoms): 433 to 1,683 s each on 16 vCPUs (AMD EPYC, Intel Xeon).", "optB88-vdW single point on a slab in our DFT code, with a search for lower electronic states, 4 runs (117 to 142 atoms): 104 to 728 s each on 16 vCPUs (AMD EPYC, Intel Xeon).", "RPBE single point on a slab in our DFT code, with a search for lower electronic states, 4 runs (117 to 142 atoms): 64 to 702 s each on 16 vCPUs (AMD EPYC, Intel Xeon).", "rev-vdW-DF2 force constants of an adsorbate by finite differences in our DFT code, 5 runs (142 atoms): 2,136 to 3,282 s each on 16 vCPUs (AMD EPYC, Intel Xeon).", "rev-vdW-DF2 relaxation with a molecule's height held in our DFT code, with the learned potential PET-MAD choosing the steps (142 atoms): 1,788 s on 16 vCPUs (Intel Xeon)."]}